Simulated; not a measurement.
{"formula": "BaCoWO6", "space_group": "C2", "property": "altermagnetism and spin splitting", "method": {"name": "r²SCAN+U (U = 2.3 eV on Co and 3 eV on W)", "program": "dft", "known_error": "Its classing of a given order agreed with a second analysis for all 137 antiferromagnets in our tests, so it is as sure as the calculated order and structure."}, "notes": ["In the calculated order, spins are opposed in all of the Co–Co pairs at 5.08 Å and in none at 5.11 Å. The real crystal's pattern can be another.", "The values leave out spin–orbit coupling.", "The remaining notes are on the crystal's structure and ground state.", "The crystal's structure is within 0.1 Å of space group P312.", "In our tests on oxides, the gap in r²SCAN with a U missed measured ones by 0.5 eV on average, and was about as often too wide as too narrow.", "r²SCAN+U can choose the wrong magnetic order, or give one to a crystal that really has none.", "With a U, an order of the d orbitals can distort a crystal far more than it really does."], "caution": "The crystal's structure or ground state is in some doubt; see the notes after the results.", "values": {"is_altermagnet": false, "largest_spin_moment_within_a_sphere_μB": 1.0}, "structure": {"cell": {"a": 5.112, "b": 8.775, "c": 5.726, "beta": 90.57}, "sites": [["Ba", "2a", 0, 0, 0], ["Co", "2b", 0, 0.6695, 0.5], ["W", "2b", 0, 0.3329, 0.5], ["O", "4c", 0.1028, 0.5031, 0.6887], ["O", "4c", 0.193, 0.8013, 0.6874], ["O", "4c", 0.2008, 0.1967, 0.6892]], "relaxed_in": "r²SCAN+U (U = 2.3 eV on Co and 3 eV on W)", "starting_structure": "a calculated one from the Alexandria database"}, "ground_state": {"method": "r²SCAN+U", "program": "dft", "energy_above_hull_meV_per_atom": 121, "magnetic_order": "antiferromagnetic"}, "notes_on_the_results": {"notes": ["It isn't an altermagnet, since a translation takes one spin's atoms to the other's, which makes the two spins' bands the same at every k-point. None of the orders that were searched is one.", "The remaining notes are on the crystal's structure and ground state.", "The crystal's relaxation began in space group P312 with 9 atoms in the primitive cell, and didn't keep that symmetry."]}}